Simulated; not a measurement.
{"formula": "U3Ir3Sb4", "space_group": "I-43d", "property": "magnetic ground state among collinear orders", "method": {"name": "r²SCAN", "program": "dft", "known_error": "On compounds of Ce, Yb and the actinides in our tests, it told rightly whether a magnet has a net moment or is an antiferromagnet in 29 of 41, and gave moments to 30 of 43 that have no magnetic order. Its competing phases and elements may have used any of our builds. Put on one zero, their energies agreed within 0.13 meV per atom in nine of ten, but about one magnetic run in fifty ended in another state."}, "notes": ["The moments are spins alone, and a site's is that within a sphere whose radius is about 0.4 of its atom's shortest bond.", "The values with spin–orbit coupling rest on a further run, with no atom moved and the spins started along c. All the others leave it out. A small change in an actinide's spin doesn't show that the coupling matters little.", "The polarisation is averaged over about 0.1 eV.", "A partly filled 5f shell has several states in r²SCAN, and a calculation can end in one that is up to 0.1 eV per atom above the lowest, with another gap and another ranking of the magnetic orders. In our tests, r²SCAN's volumes for metals with moments on uranium ran from 4% too small to 7% too large.", "The moments on uranium are the spins alone, without the orbital moment, which opposes the spin and is usually as large or larger. The real moments on uranium, and their order, may be quite different, and in many such metals they vanish.", "The fillings of the 5f orbitals in these states weren't compared, so some of the difference between them may not be a coupling of the spins.", "DFT can miss strong correlation in the 5f bands of uranium, so the real states at the Fermi level may be quite different.", "r²SCAN can give a metal moments that are too large, or that the real one lacks, and can choose the wrong order."], "caution": "Some of these results are doubtful; see the notes after them.", "values": {"magnetic_order": "ferrimagnetic", "kind_of_order_is_decided_in_this_method": false, "net_moment_μB_per_formula_unit": 2.38, "magnetisation_T": 0.12, "site_moments_μB": {"U": [2.06, -2.02], "Ir": [0.05, -0.19]}, "spin_polarisation_at_fermi_level_percent": 11, "with_spin_orbit": {"sizes_of_spin_moments_μB": {"U": {"from": 1.63, "to": 1.76}, "Ir": {"from": 0.0, "to": 0.2}}, "net_spin_moment_μB_per_formula_unit": 1.44}, "without_it_on_the_same_k_points": {"sizes_of_spin_moments_μB": {"U": 2.02, "Ir": {"from": 0.01, "to": 0.22}}, "net_spin_moment_μB_per_formula_unit": 1.95}, "list_of_orders_from_another_structure_or_filling": [{"order": "spins opposed in 2/3 of the U–U pairs at 4.52 Å and 1/3 at 5.40 Å", "energy_meV_per_magnetic_atom": -72}, {"order": "spins opposed in 2/3 of the U–U pairs at 4.52 Å and half at 5.40 Å", "energy_meV_per_magnetic_atom": -71}, {"order": "the ground state's order (spins opposed in 2/3 of the U–U pairs at 4.52 Å and none at 5.40 Å)", "energy_meV_per_magnetic_atom": -66}, {"order": "spins opposed in half of the U–U pairs at 4.52 Å and half at 5.40 Å", "energy_meV_per_magnetic_atom": -64}, {"order": "parallel spins", "energy_meV_per_magnetic_atom": 0}]}, "structure": {"cell": {"a": 9.683}, "sites": [["U", "12a", 0.375, 0, 0.25], ["Ir", "12b", 0.875, 0, 0.25], ["Sb", "16c", 0.0835, 0.0835, 0.0835]], "relaxed_in": "r²SCAN", "starting_structure": "a calculated one from the Materials Project"}, "ground_state": {"method": "r²SCAN", "program": "dft", "energy_above_hull_meV_per_atom": 0}, "notes_on_the_results": {"notes": ["By their coarse meshes of k-points, the list's energies can be several meV off.", "The runs in the list of orders had another structure, spin state or filling of the orbitals than the ground state, so their energies don't measure the coupling of its spins.", "The magnetic order is undecided, since the lowest states are too close to rank with confidence. One of them has opposed spins and no net moment, and the values are for another. Spins are opposed in 2/3 of the U–U pairs at 4.53 Å and in none at 5.41 Å.", "This is the lowest state found from nine collinear starts. The list's distances and energies, per U, are from rougher runs with fewer k-points, on the structure to which parallel spins first relaxed. With the two compared states relaxed and with the full k-points, this state lies 46 meV per U below parallel spins. The order that is lowest in the list ends 2.0 meV per U above this one. The list leaves out further states, from −61 up.", "Parallel spins gain 40 meV per U by a distortion that changes the crystal's symmetry, to which an opposed order led, and the comparison allows for that. Much of that gain may come from another filling of the f orbitals, and not from the atoms' moves.", "A distortion to a lower symmetry strains the crystal by up to 0.4% and shifts atoms by up to 0.04 Å, which is averaged out in the structure that is given.", "Spin–orbit coupling takes the ground state's density of states at the Fermi level from 0.85 to 0.62 per eV per atom. So large a change may come from a sharp peak, and is then unreliable."]}}